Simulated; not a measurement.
{"formula": "Ti3FeCo2", "space_group": "P4/mmm", "property": "electric field gradients and quadrupole couplings", "method": {"name": "r²SCAN", "program": "dft", "known_error": "In our tests on 74 crystals, none a known magnet or with a U, 83 quadrupole couplings lay typically 10% from the measured ones, but small ones can be far off, and in four salts with nearly degenerate d orbitals Fe's Mössbauer splittings were mostly 1.6 to 3 times too large."}, "notes": ["The gradients are for atoms at rest. Vzz is the tensor's principal value of largest size. A coupling is the size of eQVzz/h, for the isotope's tabulated quadrupole moment Q (Stone, IAEA, INDC(NDS)-0833, 2021). A site's number counts its element's sites in the structure's order.", "The gradients are those of the magnetic state, whose order, uneven filling of the orbitals or slight distortion can give a site a gradient or an asymmetry that the structure's symmetry forbids. Where it makes a site's atoms differ, the largest is given. An NQR line leaves out the hyperfine field of that order, which would split it.", "The remaining notes are on the crystal's structure and ground state.", "r²SCAN puts the magnetic metals Cr, Fe and Co too low in energy beside many of their compounds, so one that has been made can seem unstable, most of all where that element is among its competing phases.", "r²SCAN can give a metal moments that are too large, or that the real one lacks, and can choose the wrong order."], "caution": "Some of these results are doubtful; see the notes after them.", "structure": {"cell": {"a": 2.983, "c": 8.969}, "sites": [["Ti", "1a", 0, 0, 0], ["Ti", "2g", 0, 0, 0.3365], ["Fe", "1d", 0.5, 0.5, 0.5], ["Co", "2h", 0.5, 0.5, 0.1651]], "relaxed_in": "r²SCAN", "starting_structure": "a calculated one from the Alexandria database"}, "values": {"sites": {"Ti1": {"Vzz_1e21_V_per_m2": 0.05, "asymmetry": 0.0, "isotope": "49Ti", "quadrupole_coupling_size_MHz": 0.27, "highest_NQR_line_MHz": 0.058}, "Ti2": {"Vzz_1e21_V_per_m2": -0.06, "asymmetry": 0.0, "isotope": "49Ti", "quadrupole_coupling_size_MHz": 0.342, "highest_NQR_line_MHz": 0.073}, "Fe": {"Vzz_1e21_V_per_m2": 0.63, "asymmetry": 0.0}, "Co": {"Vzz_1e21_V_per_m2": -0.31, "asymmetry": 0.0, "Vzz_axis": "along c", "isotope": "59Co", "quadrupole_coupling_size_MHz": 3.11, "highest_NQR_line_MHz": 0.666}}}, "ground_state": {"method": "r²SCAN", "program": "dft", "energy_above_hull_meV_per_atom": 2, "magnetic_order": "ferrimagnetic"}, "notes_on_the_results": {"notes": ["At Co, a coarser mesh of k-points changes the gradient by 8%.", "By Löwdin's projections, Co's d orbitals hold 7.80 electrons, and dxy + dx²−y² − (dxz + dyz)/2 − dz² is 0.00, with z along the axis of Vzz. These counts move charge from anions to cations, so they compare only between sites with like neighbours, and to about 0.03 electron. A positive imbalance makes Vzz more positive, but uneven p orbitals, which aren't counted, often outweigh it.", "At Ti1, Ti2 and Fe, a coarser mesh of k-points may change the gradient by up to a quarter, or by 0.04 × 10²¹ V/m² where it is small."]}, "run_times": {"this_property": ["r²SCAN single point with electric field gradients, 2 runs (6 atoms, spin-polarised): 38 s (2,250 k-points) and 64 s (4,800 k-points) on 16 vCPUs (AMD EPYC).", "r²SCAN single point (6 atoms, 1,152 k-points, spin-polarised): 82 s on 4 vCPUs (AMD EPYC).", "Together these used 33 vCPU-minutes."]}}